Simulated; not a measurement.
{"formula": "Zn3WN4", "space_group": "Pmn2_1", "property": "point defect", "of": {"defect": "N vacancy", "site": ["N", "2a", 0, 0.1433, 0.6163]}, "method": {"name": "r²SCAN supercell at one k-point, searched from several starting structures in PBEsol, corrected for its size, and set against HSE06's band edges", "program": "VASP 6.6.1, with our DFT code for the band edges and the permittivity, and pydefect 0.10.1 for the correction", "known_error": "Seven anion vacancies' levels were 0.6 eV from measured ones on average; formation energies were 0.5 eV off for Schottky and Frenkel pairs, nearly all in halides, and a like calculation of neutral oxygen vacancies was 0.8 eV off."}, "notes": ["The remaining notes are on the crystal's structure and ground state.", "The gap in r²SCAN is typically 20 to 30% too narrow, by our tests."], "caution": "Some of these results are doubtful; see the notes after them.", "values": {"host_band_gap_eV": 3.84, "stable_charges": [2, 1, 0, -1, -2, -3], "further_charges_may_be_stable": true, "transition_levels": [{"charges": "+2/+1", "above_valence_band_eV": 0.58, "below_conduction_band_eV": 3.26}, {"charges": "+1/0", "above_valence_band_eV": 2.37, "below_conduction_band_eV": 1.47}, {"charges": "0/-1", "above_valence_band_eV": 2.75, "below_conduction_band_eV": 1.1}, {"charges": "-1/-2", "above_valence_band_eV": 3.27, "below_conduction_band_eV": 0.58}, {"charges": "-2/-3", "above_valence_band_eV": 3.79, "below_conduction_band_eV": 0.05}], "formation_energy_with_fermi_level_at_valence_band_top_eV": {"+3": -0.22, "+2": -0.31, "+1": 0.27, "0": 2.65, "-1": 5.39, "-2": 8.66, "-3": 12.45}, "formation_energy_with_fermi_level_in_mid_gap_eV": 2.2, "growth_for_these_energies": {"chemical_potentials_from_elements_at_0_K_eV": {"N": -0.78}, "in_equilibrium_with": ["elemental Zn", "solid W₂N₃ from the Materials Project"]}, "unpaired_electrons": {"+2": 1, "+1": 0, "0": 1, "-1": null, "-2": 1, "-3": 0}, "capture_of_a_carrier": {"charge_before": 0, "captures": "hole", "zero_phonon_line_eV": 2.37, "relaxation_energy_eV": 0.5, "mean_phonon_energy_meV": 59, "huang_rhys_factor": 8.4, "classical_barrier_to_nonradiative_capture_eV": 1.76, "emission_peak_if_radiative_eV": 1.87, "emission_width_at_300_K_eV": 0.45}}, "structure": {"cell": {"a": 6.514, "b": 5.634, "c": 5.309}, "sites": [["Zn", "2a", 0, 0.1676, 0], ["Zn", "4b", 0.2487, 0.3324, 0.4993], ["W", "2a", 0, 0.83, 0.5], ["N", "2a", 0, 0.1433, 0.6163], ["N", "2a", 0, 0.8292, 0.1498], ["N", "4b", 0.2366, 0.6735, 0.6159]], "relaxed_in": "r²SCAN", "starting_structure": "a calculated one from the Materials Project"}, "ground_state": {"method": "r²SCAN", "program": "our DFT code", "energy_above_hull_meV_per_atom": 0, "magnetic_order": "none"}, "notes_on_the_results": {"notes": ["Charges from +3 to −3 were calculated, in a supercell of 64 atoms whose images lie 10.1 Å apart. There, at one mean-value k-point, away from Γ, VASP relaxed 20 defect structures with PBEsol, and then, with r²SCAN, the best at each charge that the defect held. A relaxation stops, often at its first step in the second functional, once it is predicted to gain under 4 meV more in the first or 8 meV in the second, and that gain is counted. One that runs out of steps may have up to 50 meV left. The size correction (after Kumagai and Oba) uses a static permittivity of 11.4 to 13.6 by axis. Of three sites it is on the one that is lowest at a charge of +3, by 0.14 and 0.15 eV in PBEsol. Its other charges were started only there, and on another site its levels may differ.", "Aligned by the mean electrostatic potential, HSE06's valence-band top lies 0.57 eV below r²SCAN's, and its conduction-band bottom 0.25 eV above r²SCAN's, whose gap is 3.02 eV with the supercell's settings. These values leave out spin–orbit coupling, which hardly changes the ground state's gap. Unless it is said below, a deep level stays put while those edges move, so its depth changes by that edge's shift.", "At a charge of +2, with one unpaired electron and 65% of the atoms' spin on one W, its nearest W (at first 1.87 Å away) moves by under 0.05 Å on average, and its 3 nearest Zn (at first 2.04 Å away) move about 0.35 Å outwards. At a charge of +1, its nearest W (at first 1.87 Å away) moves about 0.05 Å inwards, and its 3 nearest Zn (at first 2.04 Å away) move about 0.05 Å inwards. At a charge of 0, with one unpaired electron and 50% of the atoms' spin on one W, its nearest W (at first 1.87 Å away) moves about 0.1 Å inwards, and its 3 nearest Zn (at first 2.04 Å away) move about 0.15 Å inwards. At a charge of −1, its nearest W (at first 1.87 Å away) moves about 0.15 Å inwards, and its 3 nearest Zn (at first 2.04 Å away) move about 0.2 Å inwards. At a charge of −2, with one unpaired electron and 58% of the atoms' spin on one W, its nearest W (at first 1.87 Å away) moves about 0.2 Å inwards, and its 3 nearest Zn (at first 2.04 Å away) move about 0.3 Å inwards.", "By these energies the crystal can't form from N₂ at 1000 K and 1 bar (−1.03 eV for N), so the growth that needs the least of that gas is taken, whether or not it is the best.", "At a charge of 0 the defect can capture a hole from the valence-band top, which frees 2.37 eV. The atoms then move, by 2.9 amu^½ Å in mass-weighted distance, and give 0.50 eV to phonons, so the emission peaks at 1.87 eV. Of that relaxation, 0.15 eV is the correction for the cell's size, mostly for the ions' polarisation beyond it. The motion and its forces are only those within the cell. By the forces that set off that motion, the phonons' mean energy is 59 meV, and so the Huang–Rhys factor is 8.4. That makes the band 0.40 eV wide at half its height in the cold, and 0.45 eV at 300 K. The two states' parabolas cross 1.8 eV up, which is the classical barrier to capture without light. Any error in HSE06's gap passes into these energies. Stiff modes rule the phonons' mean energy, so the Huang–Rhys factor is a lower bound. In our tests in GaN, this method's emission peaks were 0.15 to 0.9 eV too low.", "The spin isn't settled, since with two unpaired electrons the charge of −1 lies only about 0.05 eV higher than with none. That near the conduction-band bottom, and at so high a charge, (−2/−3) may not lie in the gap at all, given the error of the correction for the cell's size.", "A separate search, for the crystal's doping limits, found this defect lower, with a formation energy at the valence-band top of 12.29 eV at a charge of −3, though perhaps on another site. So a stable charge or a level may be missing or wrong here.", "With the Fermi level less than 0.15 eV above the valence-band top its energy is below zero, so it would form until it had pushed the Fermi level back.", "The size correction reaches 1.5 eV, so the energy at a charge of −3 is less sure. The level (−2/−3) lies inside r²SCAN's own conduction band, and would leave the gap if it moved with that edge to HSE06's. Its structure at a charge of −3 isn't described here, and may differ by bonds that are broken or made. Each charge's spin was chosen at a k-point that splits degenerate levels, and in PBEsol unless another came close there, so a higher one may be the true one. HSE06 often makes so wide a gap too narrow, by a few tenths of an eV or, in the widest, by over 2 eV, so levels may lie further from one edge or both than is given, and one just inside the true gap may be missed. The edges' error also passes into the formation energies of charged states, and of those with a shallow or localised carrier."]}, "run_times": {"this_property": ["Our DFT code, r²SCAN single point (16 atoms, 48 k-points): 11 s on 4 vCPUs (AMD EPYC).", "Our DFT code, HSE06 single point with band energies (16 atoms, 54 k-points, bands at 6 k-points): 1.8 min on 16 vCPUs (AMD EPYC).", "Our DFT code, r²SCAN single point with band energies (16 atoms, 108 k-points, bands at 4 k-points): 21 s on 4 vCPUs (AMD EPYC).", "Our DFT code, r²SCAN DFPT Γ-point phonons, permittivity and Born charges with their ground state (16 atoms, 48 k-points, further k-points of its own for the field's response): 45 s on 16 vCPUs (AMD EPYC).", "pydefect, finite-size charge corrections, 26 runs: 2 to 4 s each on 4 vCPUs, summing to 67 s.", "Its runs, timed or not, include those on the perfect crystal, and any on an element, but not those behind its hull of competing phases."]}}